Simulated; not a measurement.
{"formula": "PbMgMnBr6", "space_group": "P-31c", "property": "magnetocrystalline anisotropy and orbital moments", "method": {"name": "r²SCAN with spin–orbit coupling, in the projected form, by second variation", "program": "dft", "known_error": "On insulators with first-row d³ or high-spin d⁵ ions in our tests, it missed the measured anisotropy by up to 0.35 meV per magnetic atom. On eight of those in the DFT code, second variation missed by up to 0.13 meV, which was half of that crystal's measured value, and gave the wrong sign for one with a tiny anisotropy. r²SCAN has no unique form for spins that can tilt. On 60 random magnets with small cells, in the DFT code but with older PAW data and coarser k-meshes, the spin–orbit part in its multicollinear form, which we trust less, differed from the projected form's by a median of 21%, and had the other sign for 6. In the projected form, second variation came within 10% of self-consistent runs for 56 of the 58 of those that had both."}, "notes": ["Spin–orbit coupling is added to the collinear state by second variation. In r²SCAN the spin moments within atomic spheres are Mn ±4.50 μB. This calculation leaves out the U, so its moments and gap differ from the ground state's. Without spin–orbit coupling, and on a rough k-mesh, the gap is about 3.2 eV.", "With so heavy an element, second variation can be a third off a self-consistent result.", "The anisotropy is for 0 K, and includes the dipolar energy. We haven't tested the orbital moments against measurements.", "The remaining notes are on the crystal's structure and ground state.", "In our tests on five chlorides and bromides, the gap in r²SCAN with a U was up to 1.5 eV too narrow.", "With spin–orbit coupling a gap in r²SCAN+U+rVV10 is usually too narrow, so it needn't be nearer the real one than the gap without.", "r²SCAN+U+rVV10 can choose the wrong magnetic order, or give one to a crystal that really has none."], "caution": "Some of these results are doubtful; see the notes after them.", "values": {"anisotropy_constant_MJ_per_m3": -0.044, "anisotropy_energy_meV_per_magnetic_atom": -0.072, "easy_plane_at_right_angles_to": "c", "direction_is_clear_of_the_known_error": false, "orbital_moments_μB": {"spins along c": {"Mn": 0.014}, "spins along [1 −1 0]": {"Mn": 0.013}}}, "structure": {"cell": {"a": 6.882, "c": 12.926}, "sites": [["Pb", "2b", 0, 0, 0], ["Mg", "2c", "1/3", "2/3", 0.25], ["Mn", "2d", "2/3", "1/3", 0.25], ["Br", "12i", -0.0019, 0.3619, 0.6322]], "relaxed_in": "r²SCAN+U+rVV10 (U = 1.7 eV on Mn)", "starting_structure": "a calculated one from the Alexandria database"}, "ground_state": {"method": "r²SCAN+U+rVV10", "program": "dft", "energy_above_hull_meV_per_atom": 33, "magnetic_order": "antiferromagnetic"}, "notes_on_the_results": {"notes": ["In the calculated order, spins are parallel out to 6.88 Å, and opposed in all of the Mn–Mn pairs at 7.59 Å and in all at 10.24 Å. The real crystal's pattern can be another.", "The spins come out lying in the plane at right angles to c. Along c they cost 0.072 meV per magnetic atom more, so K = −0.044 MJ/m³. In our tests on insulators semilocal functionals have missed by as much as this K, so which direction is easiest is in some doubt.", "In meV per magnetic atom, the energy along [1 −1 0] less that along c is made of −0.040 from spin–orbit coupling in second variation and −0.032 from the dipolar fields between the atoms (without a sample's shape). Half the change in each element's spin–orbit energy is Pb −0.035, Mg +0.000, Mn −0.013, Br +0.002. That splits what two elements cause together equally between them, and would add up to the first part if second order were exact.", "Orbital moments are means over a site's atoms, projected on orthogonalised (Löwdin) atomic orbitals, in second variation, and positive where parallel to the atom's spin.", "The dipolar part is summed over the spin density of the run without spin–orbit coupling. It leaves out each atom's field on itself, taking an atom to be all the points that lie nearest to it.", "In its projected form, r²SCAN sees the spin density only along the direction that is being tested, so a tilt of the spins away from that direction has no exchange field.", "The finest k-mesh has 256 points, with a smearing of 0.05 eV. The directions are compared by their free energies at that smearing. The PAW data and the cutoff, of 528 eV, are the defaults of the DFT code."]}, "run_times": {"this_property": ["r²SCAN single point (18 atoms, 32 k-points, spin-polarised): 23 s on 4 vCPUs (Intel Xeon).", "NumPy and SciPy, dipolar sum over the spin density: 23 s on 4 vCPUs (Intel Xeon).", "r²SCAN single point with force-theorem magnetic anisotropy, continued from the converged state, 2 runs (18 atoms, 32 k-points, spin-polarised): 68 s and 2.5 min (256-point k-mesh for the non-self-consistent bands) on 4 vCPUs (Intel Xeon).", "Together these used 17 vCPU-minutes."]}}